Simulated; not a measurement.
{"formula": "CrPSe3S", "space_group": "C2/m", "property": "infrared spectrum", "method": {"name": "r²SCAN+rVV10, from the harmonic vibrations at Γ and the Born charges, with those charges from Berry phases, and with the electronic permittivity in HSE06", "program": "dft", "known_error": "In our tests of r²SCAN on 200 measured infrared and Raman lines of 41 crystals, half of the frequencies were within 1.6% and nine in ten within 7%, soft ones worst, but no intensity was compared with a measurement; none of those tests was on a magnet."}, "notes": ["In our tests HSE06's electronic permittivity was 5% below the measured one in MnO, and 7 to 25% below PBEsol+U's in four oxides.", "By symmetry, the optical modes are 10Ag + 8Bg, seen in Raman spectra alone; and 6Au + 9Bu, seen in infrared spectra alone.", "Only a few kinds of bond are examined in naming a mode's motion, so it may also stretch others.", "The lines are at their harmonic, transverse frequencies. Stability away from Γ wasn't calculated. Intensities are areas, averaged over directions and for a mole of the formula as it's written. A relative one has the largest as 100, and is null where symmetry forbids the line. Brackets give the direction of the field that is absorbed. Only the main shares of the kinetic energy are given.", "The remaining notes are on the crystal's structure and ground state.", "Without a U, the gap in r²SCAN+rVV10 of a compound with moments on an open d shell can be several times too narrow.", "r²SCAN+rVV10 can choose the wrong magnetic order, or give one to a crystal that really has none."], "values": {"infrared_active_lines": 15, "strongest_line_cm-1": 453, "its_intensity_km_per_mol": 822, "total_intensity_km_per_mol": 1597, "highest_polar_longitudinal_frequency_cm-1": 492, "lines": [{"frequency_cm-1": 55, "symmetry": "Bg", "relative_intensity": null, "raman_active": true, "kinetic_energy": "Se 94%", "motion": "turns PSe₃S groups"}, {"frequency_cm-1": 81, "symmetry": "Ag", "relative_intensity": null, "raman_active": true, "kinetic_energy": "Se 90%", "motion": "shifts PSe₃S groups"}, {"frequency_cm-1": 82, "symmetry": "Bg", "relative_intensity": null, "raman_active": true, "kinetic_energy": "Se 77%", "motion": "shifts PSe₃S groups"}, {"frequency_cm-1": 89, "symmetry": "Au (∥ b)", "relative_intensity": 0, "raman_active": false, "kinetic_energy": "Se 93%", "motion": "turns PSe₃S groups"}, {"frequency_cm-1": 106, "symmetry": "Bg", "relative_intensity": null, "raman_active": true, "kinetic_energy": "Se 80%, Cr 18%"}, {"frequency_cm-1": 124, "symmetry": "Bu (⊥ b)", "relative_intensity": 3, "raman_active": false, "kinetic_energy": "Se 87%"}, {"frequency_cm-1": 125, "symmetry": "Ag", "relative_intensity": null, "raman_active": true, "kinetic_energy": "Se 82%", "motion": "bends PSe₃S groups"}, {"frequency_cm-1": 133, "symmetry": "Au (∥ b)", "relative_intensity": 1, "raman_active": false, "kinetic_energy": "Se 87%", "motion": "turns PSe₃S groups"}, {"frequency_cm-1": 133, "symmetry": "Bu (⊥ b)", "relative_intensity": 1, "raman_active": false, "kinetic_energy": "Se 86%", "motion": "bends PSe₃S groups"}, {"frequency_cm-1": 139, "symmetry": "Ag", "relative_intensity": null, "raman_active": true, "kinetic_energy": "Se 62%"}, {"frequency_cm-1": 154, "symmetry": "Bg", "relative_intensity": null, "raman_active": true, "kinetic_energy": "Se 87%", "motion": "bends PSe₃S groups"}, {"frequency_cm-1": 157, "symmetry": "Au (∥ b)", "relative_intensity": 0, "raman_active": false, "kinetic_energy": "Se 88%", "motion": "bends PSe₃S groups"}, {"frequency_cm-1": 162, "symmetry": "Ag", "relative_intensity": null, "raman_active": true, "kinetic_energy": "Se 91%"}, {"frequency_cm-1": 183, "symmetry": "Bu (⊥ b)", "relative_intensity": 5, "raman_active": false, "kinetic_energy": "Se 45%, S 43%", "motion": "bends PSe₃S groups"}, {"frequency_cm-1": 186, "symmetry": "Ag", "relative_intensity": null, "raman_active": true, "kinetic_energy": "S 46%, Se 41%", "motion": "bends PSe₃S groups"}, {"frequency_cm-1": 192, "symmetry": "Bu (⊥ b)", "relative_intensity": 0, "raman_active": false, "kinetic_energy": "Se 43%, S 42%"}, {"frequency_cm-1": 205, "symmetry": "Bg", "relative_intensity": null, "raman_active": true, "kinetic_energy": "Cr 56%, S 23%, Se 21%", "motion": "stretches Cr–Se"}, {"frequency_cm-1": 208, "symmetry": "Ag", "relative_intensity": null, "raman_active": true, "kinetic_energy": "Se 51%, S 27%, Cr 17%", "motion": "stretches Cr–Se"}, {"frequency_cm-1": 210, "symmetry": "Au (∥ b)", "relative_intensity": 2, "raman_active": false, "kinetic_energy": "Se 42%, Cr 34%, S 24%", "motion": "stretches Cr–Se"}, {"frequency_cm-1": 242, "symmetry": "Bu (⊥ b)", "relative_intensity": 4, "raman_active": false, "kinetic_energy": "Se 49%, Cr 38%"}, {"frequency_cm-1": 244, "symmetry": "Ag", "relative_intensity": null, "raman_active": true, "kinetic_energy": "Cr 44%, Se 38%"}, {"frequency_cm-1": 254, "symmetry": "Bg", "relative_intensity": null, "raman_active": true, "kinetic_energy": "Cr 51%, S 40%", "motion": "stretches Cr–Se and Cr–S"}, {"frequency_cm-1": 284, "symmetry": "Au (∥ b)", "relative_intensity": 19, "raman_active": false, "kinetic_energy": "S 61%, Cr 35%", "motion": "stretches Cr–S"}, {"frequency_cm-1": 287, "symmetry": "Bu (⊥ b)", "relative_intensity": 2, "raman_active": false, "kinetic_energy": "Cr 61%, Se 19%, S 16%", "motion": "stretches Cr–Se"}, {"frequency_cm-1": 287, "symmetry": "Bg", "relative_intensity": null, "raman_active": true, "kinetic_energy": "Cr 51%, S 30%, Se 16%", "motion": "stretches Cr–Se"}, {"frequency_cm-1": 296, "symmetry": "Ag", "relative_intensity": null, "raman_active": true, "kinetic_energy": "S 53%, Se 22%, Cr 16%", "motion": "stretches P–Se symmetrically"}, {"frequency_cm-1": 299, "symmetry": "Bu (⊥ b)", "relative_intensity": 15, "raman_active": false, "kinetic_energy": "Cr 42%, S 38%", "motion": "stretches Cr–Se"}, {"frequency_cm-1": 421, "symmetry": "Ag", "relative_intensity": null, "raman_active": true, "kinetic_energy": "P 76%, Se 20%", "motion": "stretches P–Se antisymmetrically"}, {"frequency_cm-1": 427, "symmetry": "Bu (⊥ b)", "relative_intensity": 7, "raman_active": false, "kinetic_energy": "P 75%, Se 19%", "motion": "stretches P–Se antisymmetrically"}, {"frequency_cm-1": 453, "symmetry": "Bu (⊥ b)", "relative_intensity": 100, "raman_active": false, "kinetic_energy": "P 69%, S 27%", "motion": "stretches P–S"}, {"frequency_cm-1": 456, "symmetry": "Bg", "relative_intensity": null, "raman_active": true, "kinetic_energy": "P 78%, Se 16%", "motion": "stretches P–Se antisymmetrically"}, {"frequency_cm-1": 460, "symmetry": "Au (∥ b)", "relative_intensity": 36, "raman_active": false, "kinetic_energy": "P 81%, Se 18%", "motion": "stretches P–Se antisymmetrically"}, {"frequency_cm-1": 464, "symmetry": "Ag", "relative_intensity": null, "raman_active": true, "kinetic_energy": "P 62%, S 33%", "motion": "stretches P–S"}]}, "structure": {"cell": {"a": 11.249, "b": 7.478, "c": 6.41, "beta": 92.38}, "sites": [["Cr", "4g", 0, 0.2486, 0], ["P", "4i", 0.2905, 0, 0.1606], ["Se", "4i", 0.3721, 0, 0.8448], ["Se", "8j", 0.1341, 0.2581, 0.696], ["S", "4i", 0.1052, 0, 0.1846]], "relaxed_in": "r²SCAN+rVV10", "starting_structure": "a calculated one from the Open Quantum Materials Database"}, "ground_state": {"method": "r²SCAN+rVV10", "program": "dft", "energy_above_hull_meV_per_atom": 12, "magnetic_order": "antiferromagnetic"}, "notes_on_the_results": {"notes": ["The Born charges, as means over directions and each element's atoms, are 1.74 for Cr, 2.48 for P, −0.79 for Se and −1.86 for S. A line's dipole needn't follow from the mean Born charges, since their principal values run from 0.81 to 2.55 for Cr, from 0.56 to 4.36 for P, from −1.70 to 0.37 for Se and from −3.45 to −0.39 for S."]}, "run_times": {"this_property": ["r²SCAN+rVV10 finite-difference Γ-point phonons with their ground state (24 atoms, 75 k-points, spin-polarised): 27 min on 16 vCPUs (Intel Xeon).", "r²SCAN+rVV10 single point with Berry-phase polarisation, 22 runs (24 atoms, 108 k-points, spin-polarised): 22 s to 3.1 min each on 16 vCPUs, summing to 45 min.", "HSE06 single point (24 atoms, 18 k-points, spin-polarised): 1.9 min on 16 vCPUs (Intel Xeon).", "HSE06 DFPT permittivity and Born charges with their ground state (24 atoms, 18 k-points, further k-points of its own for the field's response, spin-polarised): 27 min on 32 vCPUs (Intel Xeon).", "Together these used 34 vCPU-hours."]}}